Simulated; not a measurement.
{"formula": "Ca2Pd2In3", "space_group": "C2/m", "property": "relaxed structure and formation energy", "method": {"name": "r²SCAN", "program": "dft", "known_error": "On alloys and other crystals with few anions or none in our tests, it missed measured formation enthalpies by 0.05 eV per atom and volumes by 1.5% on average. Its competing phases and elements may have used any of our builds. Put on one zero, their energies agreed within 0.13 meV per atom in nine of ten, but about one magnetic run in fifty ended in another state."}, "notes": ["A learned potential took the relaxation's first steps, and DFT finished it. No distortion of lower symmetry was looked for, except any that an order of spins or orbitals brings, so the crystal may be unstable against one.", "The hull is built from a list of measured and predicted phases of these elements, in the same method. Most of those were relaxed by a learned potential and then loosely by DFT, which in a few left the potential's cell as it was.", "In our tests the cohesive energies of 22 transition metals missed by 0.4 eV per atom on average, and a compound carries its elements' errors in proportion.", "The states at the Fermi level are averaged over about 0.1 eV.", "A label such as In1 counts that element's sites, in the structure's order.", "The formation energy is relative to fcc Ca, fcc Pd (ferromagnetic in r²SCAN, unlike the real metal; the moments lower that metal by about 10 meV per Pd atom) and tetragonal In.", "Our list of phases has no other structure of this formula, so none was compared."], "structure": {"cell": {"a": 10.432, "b": 4.471, "c": 7.533, "beta": 114.03}, "sites": [["Ca", "4i", 0.355, 0, 0.2188], ["Pd", "4i", 0.3687, 0, 0.7986], ["In", "2a", 0, 0, 0], ["In", "4i", 0.1342, 0, 0.4483]], "relaxed_in": "r²SCAN", "before_relaxation": {"source": "a calculated one from the Alexandria database", "space_group": "C2/m", "cell": {"a": 10.497, "b": 4.494, "c": 7.565, "beta": 113.51}, "sites": [["Ca", "4i", 0.3547, 0, 0.2176], ["Pd", "4i", 0.3665, 0, 0.7994], ["In", "2a", 0, 0, 0], ["In", "4i", 0.1333, 0, 0.4491]]}}, "values": {"formation_energy_eV_per_atom": -0.703, "energy_above_hull_meV_per_atom": 35, "cohesive_energy_eV_per_atom": 3.5, "band_gap_eV": 0.0, "states_at_fermi_level_per_eV_per_atom": 0.38, "unenhanced_sommerfeld_coefficient_mJ_per_K2_per_mol_of_atoms": 0.89, "density_g_per_cm3": 6.6, "volume_Å3_per_atom": 22.92, "magnetic_order": "none", "dimensions_of_bonding": 3, "is_polar": false, "nearest_neighbours_Å": {"Pd–In": 2.74, "Ca–Pd": 2.94}, "neighbours": {"Ca": "4 Pd (1 at 2.94, 2 at 3.20 and 1 at 3.23 Å) and 8 In at 3.33 to 3.52 Å", "Pd": "5 In (2 at 2.74, 1 at 2.77 and 2 at 2.90 Å), 4 Ca (1 at 2.94, 2 at 3.20 and 1 at 3.23 Å) and 1 Pd at 3.15 Å", "In1": "4 Pd at 2.74 Å, 2 In at 3.08 Å and 6 Ca (2 at 3.38 and 4 at 3.47 Å) [distorted icosahedron]", "In2": "3 Pd (1 at 2.77 and 2 at 2.90 Å), 4 In (1 at 3.08, 2 at 3.15 and 1 at 3.20 Å) and 5 Ca (2 at 3.33, 1 at 3.40 and 2 at 3.52 Å)"}, "shortest_distances_of_other_pairs_Å": {"Ca–Ca": 3.84}, "lowest_mixture_of_other_formulas": [{"formula": "CaPdIn2", "space_group": "Cmcm", "share_of_atoms": 0.571, "formation_energy_eV_per_atom": -0.715, "structure_is_from": "the Materials Project"}, {"formula": "CaPdIn", "space_group": "Pnma", "share_of_atoms": 0.429, "formation_energy_eV_per_atom": -0.771, "structure_is_from": "the Materials Project"}], "energy_above_that_mixture_meV_per_atom": 35}, "notes_on_the_results": {"notes": ["The relaxed crystal is itself among the listed phases, one from Alexandria.", "No moments survive from a start with parallel spins."]}, "run_times": {"relaxation_and_ground_state": ["The learned potential PET-MAD, first guess at the structure, which DFT may not use (7 atoms): 14 s on 4 vCPUs (AMD EPYC).", "r²SCAN single point, 3 runs (7 atoms): from 11 s (240 k-points, light settings) to 21 s (240 k-points, spin-polarised, light settings) on 4 vCPUs (AMD EPYC), summing to 47 s.", "r²SCAN single point (7 atoms, 576 k-points): 8 s on 16 vCPUs (AMD EPYC).", "r²SCAN relaxation, 2 runs (7 atoms): 10 s (240 k-points, 5 steps) and 14 s (576 k-points, 4 steps) on 16 vCPUs (AMD EPYC).", "r²SCAN single point with band energies (7 atoms, 288 k-points, bands at 386 k-points): 13 s on 16 vCPUs (AMD EPYC).", "Together these used 16 vCPU-minutes."]}}